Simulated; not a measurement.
{"material": "amorphous Y₀.₆Be₀.₄O₁.₃ on 4H-SiC", "family": "amorphous insulators on GaN and silicon carbide", "design": {"channel": "4H-SiC", "host": "Y", "guest": "Be", "share": 0.4, "nitrogen": 0}, "what": "one periodic stack of amorphous Y₀.₆Be₀.₄O₁.₃ and 4H-SiC(0001), with two interfaces", "formula": "Be19Y28C120H24O73Si120", "method": "Quenched from the melt with the learned potential PET-MAD, and partly relaxed in r²SCAN with the channel's inner planes held. The barriers use this stack's line-up, HSE06 edges for the channel, and dielectric-dependent PBE0 edges for the vibrating glass. The channel is two mirrored halves, whose backs are capped with hydrogen and face each other across a gap.", "check_against_measurements": {"summary": "Barriers for holes were compared with 18 photoemission values from three groups, mostly of simple oxides on GaN. A change of insulator within one group's values was 0.63 eV off, against 1.03 eV for predicting no change, but among the metal oxides alone it was hardly better than predicting no change. Barriers for electrons failed the same check (1.6 eV off, no better than no change), and oxynitrides, the interface's own dipole and the other properties are unchecked.", "properties": {"barrier for holes": {"bar": "missed, with an error in a change of 0.63 eV, where 0.5 was allowed and predicting no change gives 1.03", "least_change_taken_as_resolved": "0.65 eV"}}, "failed": {"barrier for electrons": "an error in a change of 1.63 eV, against a bar of 0.50 and 1.60 for predicting no change"}}, "known_limit": "Against 12 measured cases on GaN and SiC, ten of this method's conduction edges were within about 0.8 eV, as often high as low. MgO's was about 3 eV too low, and that of an oxide of Al and Ti 1.5 eV too high. So a change in the barrier for electrons between insulators was no better than predicting none.", "caveats": ["By our own rule, a cell is partly crystallised if its cations' strongest Bragg peak is over half a perfect crystal's. Glassy ones have 0.15 to 0.4 of it, and some lie between.", "The hybrid's gaps of these glasses can miss those of real films by about 2 eV either way. Silica's is 9.9 eV against a measured 8.9 (Afanas'ev and Stesmans, 2000), and MgO's barriers on GaN are 2.3 eV for holes and 0.1 for electrons, against a measured 1.2 and 2.8 (Supardan and colleagues, 2019)."], "quench_ps": 13.8, "partly_crystallised": false, "strongest_bragg_peak_of_the_cations": 0.337, "barriers_ev": {"electrons": 0.88, "holes": 2.328}, "r2scan_gap_at_one_k_point_ev": 2.867, "largest_force_left_ev_angstrom": 0.071, "structure_from_learned_potential": {"lattice_angstrom": [[9.228, 5.328, 0.0], [-9.228, 5.328, 0.0], [0.0, 0.0, 45.024]], "sites_fractional": [["Si", 0.0044, 0.5015, 0.6105], ["Si", 0.1695, 0.837, 0.6092], ["Si", 0.9998, 0.0013, 0.6067], ["Si", 0.1668, 0.3345, 0.6083], ["Si", 0.338, 0.6688, 0.6098], ["Si", 0.3348, 0.1686, 0.6065], ["Si", 0.4999, 0.4966, 0.6097], ["Si", 0.6702, 0.8356, 0.6105], ["Si", 0.5026, 0.0053, 0.608], ["Si", 0.6671, 0.3368, 0.6073], ["Si", 0.8353, 0.6712, 0.6089], ["Si", 0.8366, 0.1722, 0.6087], ["C", 0.1698, 0.669, 0.5961], ["C", 0.3343, 0.0014, 0.594], ["C", 0.1671, 0.1681, 0.5942], ["C", 0.3356, 0.501, 0.5956], ["C", 0.5038, 0.8361, 0.5958], ["C", 0.5009, 0.3349, 0.5933], ["C", 0.6656, 0.667, 0.5957], ["C", 0.8324, 0.0022, 0.5949], ["C", 0.6699, 0.1706, 0.5944], ["C", 0.8374, 0.5041, 0.596], ["C", 0.0022, 0.8346, 0.5942], ["C", 0.002, 0.3361, 0.5942], ["Si", 0.167, 0.6668, 0.5534], ["Si", 0.3333, 0.9999, 0.5524], ["Si", 0.1665, 0.167, 0.5524], ["Si", 0.3339, 0.5003, 0.5532], ["Si", 0.5009, 0.8335, 0.5533], ["Si", 0.5002, 0.3339, 0.5521], ["Si", 0.666, 0.6666, 0.5533], ["Si", 0.8325, 0.0002, 0.5528], ["Si", 0.6673, 0.1673, 0.5526], ["Si", 0.8345, 0.501, 0.5532], ["Si", 0.0004, 0.8331, 0.5526], ["Si", 0.0002, 0.334, 0.5527], ["C", 0.1667, 0.5, 0.5389], ["C", 0.3333, 0.8333, 0.5389], ["C", 0.1667, 1.0, 0.5389], ["C", 0.3333, 0.3333, 0.5389], ["C", 0.5, 0.6667, 0.5389], ["C", 0.5, 0.1667, 0.5389], ["C", 0.6667, 0.5, 0.5389], ["C", 0.8333, 0.8333, 0.5389], ["C", 0.6667, 1.0, 0.5389], ["C", 0.8333, 0.3333, 0.5389], ["C", 0.0, 0.6667, 0.5389], ["C", 0.0, 0.1667, 0.5389], ["Si", 0.1667, 0.5, 0.4968], ["Si", 0.3333, 0.8333, 0.4968], ["Si", 0.1667, 1.0, 0.4968], ["Si", 0.3333, 0.3333, 0.4968], ["Si", 0.5, 0.6667, 0.4968], ["Si", 0.5, 0.1667, 0.4968], ["Si", 0.6667, 0.5, 0.4968], ["Si", 0.8333, 0.8333, 0.4968], ["Si", 0.6667, 1.0, 0.4968], ["Si", 0.8333, 0.3333, 0.4968], ["Si", 0.0, 0.6667, 0.4968], ["Si", 0.0, 0.1667, 0.4968], ["C", 0.1667, 0.6667, 0.4828], ["C", 0.3333, 0.0, 0.4828], ["C", 0.1667, 0.1667, 0.4828], ["C", 0.3333, 0.5, 0.4828], ["C", 0.5, 0.8333, 0.4828], ["C", 0.5, 0.3333, 0.4828], ["C", 0.6667, 0.6667, 0.4828], ["C", 0.8333, 0.0, 0.4828], ["C", 0.6667, 0.1667, 0.4828], ["C", 0.8333, 0.5, 0.4828], ["C", 0.0, 0.8333, 0.4828], ["C", 0.0, 0.3333, 0.4828], ["Si", 0.1667, 0.6667, 0.4409], ["Si", 0.3333, 0.0, 0.4409], ["Si", 0.1667, 0.1667, 0.4409], ["Si", 0.3333, 0.5, 0.4409], ["Si", 0.5, 0.8333, 0.4409], ["Si", 0.5, 0.3333, 0.4409], ["Si", 0.6667, 0.6667, 0.4409], ["Si", 0.8333, 0.0, 0.4409], ["Si", 0.6667, 0.1667, 0.4409], ["Si", 0.8333, 0.5, 0.4409], ["Si", 0.0, 0.8333, 0.4409], ["Si", 0.0, 0.3333, 0.4409], ["C", 1.0, 0.5, 0.427], ["C", 0.1667, 0.8333, 0.427], ["C", 0.0, 0.0, 0.427], ["C", 0.1667, 0.3333, 0.427], ["C", 0.3333, 0.6667, 0.427], ["C", 0.3333, 0.1667, 0.427], ["C", 0.5, 0.5, 0.427], ["C", 0.6667, 0.8333, 0.427], ["C", 0.5, 1.0, 0.427], ["C", 0.6667, 0.3333, 0.427], ["C", 0.8333, 0.6667, 0.427], ["C", 0.8333, 0.1667, 0.427], ["Si", 1.0, 0.5, 0.385], ["Si", 0.1667, 0.8333, 0.385], ["Si", 0.0, 0.0, 0.385], ["Si", 0.1667, 0.3333, 0.385], ["Si", 0.3333, 0.6667, 0.385], ["Si", 0.3333, 0.1667, 0.385], ["Si", 0.5, 0.5, 0.385], ["Si", 0.6667, 0.8333, 0.385], ["Si", 0.5, 1.0, 0.385], ["Si", 0.6667, 0.3333, 0.385], ["Si", 0.8333, 0.6667, 0.385], ["Si", 0.8333, 0.1667, 0.385], ["C", 0.1667, 0.6667, 0.371], ["C", 0.3333, 0.0, 0.371], ["C", 0.1667, 0.1667, 0.371], ["C", 0.3333, 0.5, 0.371], ["C", 0.5, 0.8333, 0.371], ["C", 0.5, 0.3333, 0.371], ["C", 0.6667, 0.6667, 0.371], ["C", 0.8333, 0.0, 0.371], ["C", 0.6667, 0.1667, 0.371], ["C", 0.8333, 0.5, 0.371], ["C", 0.0, 0.8333, 0.371], ["C", 0.0, 0.3333, 0.371], ["H", 0.1667, 0.6667, 0.3472], ["H", 0.3333, 0.0, 0.3472], ["H", 0.1667, 0.1667, 0.3472], ["H", 0.3333, 0.5, 0.3472], ["H", 0.5, 0.8333, 0.3472], ["H", 0.5, 0.3333, 0.3472], ["H", 0.6667, 0.6667, 0.3472], ["H", 0.8333, 0.0, 0.3472], ["H", 0.6667, 0.1667, 0.3472], ["H", 0.8333, 0.5, 0.3472], ["H", 0.0, 0.8333, 0.3472], ["H", 0.0, 0.3333, 0.3472], ["Si", 0.0012, 0.5022, 0.002], ["Si", 0.1638, 0.8348, 0.9979], ["Si", 0.0012, 0.0061, 0.9976], ["Si", 0.166, 0.3359, 0.9999], ["Si", 0.3319, 0.6646, 0.9998], ["Si", 0.3389, 0.1682, 0.9978], ["Si", 0.5039, 0.5008, 0.0013], ["Si", 0.6679, 0.8365, 0.9984], ["Si", 0.4939, 0.9933, 0.9988], ["Si", 0.6682, 0.3384, 0.0007], ["Si", 0.8324, 0.6673, 0.001], ["Si", 0.8311, 0.1763, 0.0001], ["C", 0.168, 0.6703, 0.0136], ["C", 0.3311, 0.9993, 0.0129], ["C", 0.1697, 0.1691, 0.0119], ["C", 0.3344, 0.5001, 0.0138], ["C", 0.4994, 0.8311, 0.0132], ["C", 0.5007, 0.3331, 0.0143], ["C", 0.6679, 0.671, 0.0144], ["C", 0.8341, 0.0062, 0.012], ["C", 0.661, 0.1663, 0.0134], ["C", 0.8345, 0.5019, 0.015], ["C", 0.9992, 0.8376, 0.0126], ["C", 0.0005, 0.3348, 0.015], ["Si", 0.1673, 0.668, 0.0558], ["Si", 0.3328, 0.9999, 0.0552], ["Si", 0.1673, 0.1668, 0.0551], ["Si", 0.3335, 0.5001, 0.0559], ["Si", 0.4999, 0.8328, 0.0555], ["Si", 0.4998, 0.3326, 0.0561], ["Si", 0.6669, 0.6679, 0.0561], ["Si", 0.8336, 0.001, 0.0551], ["Si", 0.6652, 0.1663, 0.0557], ["Si", 0.8333, 0.5002, 0.0565], ["Si", 0.0002, 0.8347, 0.0553], ["Si", 0.0001, 0.3331, 0.0564], ["C", 0.1667, 0.5, 0.0698], ["C", 0.3333, 0.8333, 0.0698], ["C", 0.1667, 1.0, 0.0698], ["C", 0.3333, 0.3333, 0.0698], ["C", 0.5, 0.6667, 0.0698], ["C", 0.5, 0.1667, 0.0698], ["C", 0.6667, 0.5, 0.0698], ["C", 0.8333, 0.8333, 0.0698], ["C", 0.6667, 1.0, 0.0698], ["C", 0.8333, 0.3333, 0.0698], ["C", 0.0, 0.6667, 0.0698], ["C", 0.0, 0.1667, 0.0698], ["Si", 0.1667, 0.5, 0.1118], ["Si", 0.3333, 0.8333, 0.1118], ["Si", 0.1667, 1.0, 0.1118], ["Si", 0.3333, 0.3333, 0.1118], ["Si", 0.5, 0.6667, 0.1118], ["Si", 0.5, 0.1667, 0.1118], ["Si", 0.6667, 0.5, 0.1118], ["Si", 0.8333, 0.8333, 0.1118], ["Si", 0.6667, 1.0, 0.1118], ["Si", 0.8333, 0.3333, 0.1118], ["Si", 0.0, 0.6667, 0.1118], ["Si", 0.0, 0.1667, 0.1118], ["C", 0.1667, 0.6667, 0.1259], ["C", 0.3333, 0.0, 0.1259], ["C", 0.1667, 0.1667, 0.1259], ["C", 0.3333, 0.5, 0.1259], ["C", 0.5, 0.8333, 0.1259], ["C", 0.5, 0.3333, 0.1259], ["C", 0.6667, 0.6667, 0.1259], ["C", 0.8333, 0.0, 0.1259], ["C", 0.6667, 0.1667, 0.1259], ["C", 0.8333, 0.5, 0.1259], ["C", 0.0, 0.8333, 0.1259], ["C", 0.0, 0.3333, 0.1259], ["Si", 0.1667, 0.6667, 0.1678], ["Si", 0.3333, 0.0, 0.1678], ["Si", 0.1667, 0.1667, 0.1678], ["Si", 0.3333, 0.5, 0.1678], ["Si", 0.5, 0.8333, 0.1678], ["Si", 0.5, 0.3333, 0.1678], ["Si", 0.6667, 0.6667, 0.1678], ["Si", 0.8333, 0.0, 0.1678], ["Si", 0.6667, 0.1667, 0.1678], ["Si", 0.8333, 0.5, 0.1678], ["Si", 0.0, 0.8333, 0.1678], ["Si", 0.0, 0.3333, 0.1678], ["C", 1.0, 0.5, 0.1816], ["C", 0.1667, 0.8333, 0.1816], ["C", 0.0, 0.0, 0.1816], ["C", 0.1667, 0.3333, 0.1816], ["C", 0.3333, 0.6667, 0.1816], ["C", 0.3333, 0.1667, 0.1816], ["C", 0.5, 0.5, 0.1816], ["C", 0.6667, 0.8333, 0.1816], ["C", 0.5, 1.0, 0.1816], ["C", 0.6667, 0.3333, 0.1816], ["C", 0.8333, 0.6667, 0.1816], ["C", 0.8333, 0.1667, 0.1816], ["Si", 1.0, 0.5, 0.2237], ["Si", 0.1667, 0.8333, 0.2237], ["Si", 0.0, 0.0, 0.2237], ["Si", 0.1667, 0.3333, 0.2237], ["Si", 0.3333, 0.6667, 0.2237], ["Si", 0.3333, 0.1667, 0.2237], ["Si", 0.5, 0.5, 0.2237], ["Si", 0.6667, 0.8333, 0.2237], ["Si", 0.5, 1.0, 0.2237], ["Si", 0.6667, 0.3333, 0.2237], ["Si", 0.8333, 0.6667, 0.2237], ["Si", 0.8333, 0.1667, 0.2237], ["C", 0.1667, 0.6667, 0.2377], ["C", 0.3333, 0.0, 0.2377], ["C", 0.1667, 0.1667, 0.2377], ["C", 0.3333, 0.5, 0.2377], ["C", 0.5, 0.8333, 0.2377], ["C", 0.5, 0.3333, 0.2377], ["C", 0.6667, 0.6667, 0.2377], ["C", 0.8333, 0.0, 0.2377], ["C", 0.6667, 0.1667, 0.2377], ["C", 0.8333, 0.5, 0.2377], ["C", 0.0, 0.8333, 0.2377], ["C", 0.0, 0.3333, 0.2377], ["H", 0.1667, 0.6667, 0.2615], ["H", 0.3333, 0.0, 0.2615], ["H", 0.1667, 0.1667, 0.2615], ["H", 0.3333, 0.5, 0.2615], ["H", 0.5, 0.8333, 0.2615], ["H", 0.5, 0.3333, 0.2615], ["H", 0.6667, 0.6667, 0.2615], ["H", 0.8333, 0.0, 0.2615], ["H", 0.6667, 0.1667, 0.2615], ["H", 0.8333, 0.5, 0.2615], ["H", 0.0, 0.8333, 0.2615], ["H", 0.0, 0.3333, 0.2615], ["O", 0.3555, 0.4309, 0.9093], ["O", 0.5059, 0.0157, 0.6439], ["O", 0.4379, 0.7731, 0.756], ["Y", 0.8369, 0.9956, 0.803], ["Be", 0.1483, 0.4884, 0.9515], ["Y", 0.5501, 0.1538, 0.9321], ["O", 0.3473, 0.0256, 0.6992], ["O", 0.9915, 0.4656, 0.8682], ["Y", 0.0181, 0.2648, 0.7376], ["O", 0.3636, 0.1397, 0.8031], ["O", 0.2061, 0.8412, 0.8439], ["O", 0.5448, 0.5998, 0.8369], ["Be", 0.6047, 0.8087, 0.6783], ["Be", 0.6778, 0.1772, 0.7833], ["O", 0.5378, 0.1006, 0.8428], ["O", 0.3144, 0.6427, 0.9629], ["O", 0.5413, 0.6626, 0.6952], ["Y", 0.1588, 0.6739, 0.7494], ["Y", 0.9786, 0.0302, 0.8698], ["O", 0.3553, 0.1744, 0.9612], ["O", 0.7171, 0.7778, 0.777], ["Y", 0.7078, 0.5975, 0.8099], ["O", 0.7756, 0.0054, 0.8461], ["O", 0.8342, 0.8868, 0.9037], ["Be", 0.0053, 0.3275, 0.6573], ["O", 0.0332, 0.3617, 0.6914], ["O", 0.0019, 0.4883, 0.9657], ["Be", 0.9937, 0.5117, 0.9058], ["Be", 0.4233, 0.182, 0.7127], ["Be", 0.4859, 0.3097, 0.6562], ["O", 0.3509, 0.6723, 0.6461], ["O", 0.9891, 0.9882, 0.6428], ["O", 0.8717, 0.5034, 0.6969], ["Y", 0.8241, 0.0474, 0.9319], ["O", 0.1601, 0.3487, 0.9632], ["O", 0.823, 0.2051, 0.9639], ["Y", 0.6704, 0.1811, 0.6759], ["Y", 0.3474, 0.8442, 0.676], ["Be", 0.4669, 0.2616, 0.7759], ["O", 0.8486, 0.1935, 0.6454], ["O", 0.6871, 0.3603, 0.9635], ["O", 0.0031, 0.0168, 0.9604], ["Y", 0.272, 0.7773, 0.9263], ["Y", 0.6401, 0.9896, 0.7399], ["Be", 0.8479, 0.3695, 0.9508], ["O", 0.5381, 0.2631, 0.8918], ["O", 0.1517, 0.8296, 0.9615], ["O", 0.3402, 0.1796, 0.6431], ["O", 0.2615, 0.4893, 0.8325], ["Y", 0.7506, 0.2945, 0.8724], ["O", 0.4934, 0.4679, 0.6464], ["O", 0.257, 0.803, 0.7906], ["O", 0.705, 0.2025, 0.7231], ["Y", 0.8012, 0.4304, 0.7439], ["Y", 0.9797, 0.6603, 0.8577], ["O", 0.1668, 0.2259, 0.7657], ["O", 0.9145, 0.7821, 0.8255], ["Y", 0.2653, 0.2981, 0.8138], ["O", 0.6362, 0.2998, 0.7809], ["O", 0.901, 0.8593, 0.6921], ["O", 0.4288, 0.7792, 0.8244], ["O", 0.8096, 0.1578, 0.7772], ["Y", 0.2917, 0.4949, 0.6817], ["Y", 0.9595, 0.8125, 0.9306], ["O", 0.9442, 0.6548, 0.7661], ["Be", 0.4141, 0.6237, 0.831], ["Y", 0.5135, 0.6141, 0.7456], ["Y", 0.6958, 0.5466, 0.683], ["Be", 0.2874, 0.7893, 0.8239], ["O", 0.6666, 0.5741, 0.9168], ["O", 0.6939, 0.8377, 0.6476], ["O", 0.154, 0.3331, 0.6447], ["O", 0.0178, 0.4533, 0.7522], ["O", 0.3113, 0.271, 0.8592], ["Y", 0.8753, 0.7878, 0.743], ["Y", 0.5576, 0.9225, 0.8689], ["O", 0.7424, 0.4881, 0.8493], ["Y", 0.2138, 0.2146, 0.9304], ["O", 0.1866, 0.6429, 0.6995], ["O", 0.8208, 0.6519, 0.9648], ["O", 0.6472, 0.3361, 0.6435], ["Be", 0.0184, 0.5118, 0.6865], ["O", 0.011, 0.484, 0.6465], ["O", 0.5205, 0.305, 0.6904], ["O", 0.6901, 0.0938, 0.9022], ["O", 0.0598, 0.0805, 0.8206], ["O", 0.8536, 0.0095, 0.7324], ["O", 0.671, 0.8422, 0.9617], ["O", 0.8401, 0.386, 0.9168], ["O", 0.1014, 0.9464, 0.7546], ["Be", 0.9471, 0.007, 0.7077], ["O", 0.3693, 0.2071, 0.7429], ["O", 0.8344, 0.6917, 0.6451], ["O", 0.0317, 0.6866, 0.9043], ["O", 0.1426, 0.0143, 0.8994], ["O", 0.4343, 0.7326, 0.8974], ["Be", 0.6754, 0.5216, 0.9493], ["O", 0.032, 0.2084, 0.9003], ["Y", 0.1863, 0.4306, 0.8797], ["Be", 0.1801, 0.1065, 0.744], ["Be", 0.8557, 0.8456, 0.6575], ["Y", 0.1681, 0.0239, 0.6735], ["O", 0.5345, 0.0231, 0.7858], ["Be", 0.4276, 0.8473, 0.7864], ["Y", 0.5132, 0.6485, 0.9319], ["O", 0.6929, 0.5696, 0.7317], ["O", 0.1799, 0.8513, 0.6456], ["Y", 0.3384, 0.0791, 0.8687], ["O", 0.3091, 0.4366, 0.7282], ["O", 0.3977, 0.9712, 0.9013], ["O", 0.4798, 0.9735, 0.9627], ["Be", 0.4826, 0.0978, 0.8111], ["Be", 0.3239, 0.3315, 0.7513], ["O", 0.4504, 0.4156, 0.7782], ["Y", 0.5362, 0.4556, 0.8776], ["Y", 0.1301, 0.9206, 0.8014], ["O", 0.1416, 0.5279, 0.9183], ["O", 0.5822, 0.9305, 0.6922], ["O", 0.1104, 0.1225, 0.7101], ["O", 0.5261, 0.5007, 0.9656]]}, "structure_after_r2scan": {"lattice_angstrom": [[9.228, 5.328, 0.0], [-9.228, 5.328, 0.0], [0.0, 0.0, 45.024]], "sites_fractional": [["Si", 0.0038, 0.4993, 0.6106], ["Si", 0.1684, 0.8349, 0.6091], ["Si", 0.9986, 0.9988, 0.6069], ["Si", 0.166, 0.3321, 0.6084], ["Si", 0.3375, 0.6668, 0.61], ["Si", 0.334, 0.1666, 0.6066], ["Si", 0.4991, 0.4945, 0.6099], ["Si", 0.6695, 0.8333, 0.6106], ["Si", 0.5015, 0.003, 0.6082], ["Si", 0.6661, 0.3346, 0.6076], ["Si", 0.8344, 0.6687, 0.6089], ["Si", 0.8359, 0.1699, 0.6087], ["C", 0.1692, 0.6672, 0.5963], ["C", 0.3337, 0.9998, 0.5941], ["C", 0.1662, 0.1661, 0.5944], ["C", 0.3349, 0.4992, 0.5958], ["C", 0.5032, 0.8344, 0.596], ["C", 0.5003, 0.3331, 0.5935], ["C", 0.6649, 0.665, 0.5958], ["C", 0.832, 0.0005, 0.5951], ["C", 0.6689, 0.1687, 0.5947], ["C", 0.8366, 0.5017, 0.5962], ["C", 0.0012, 0.8327, 0.5943], ["C", 0.0014, 0.3342, 0.5943], ["Si", 0.1669, 0.6665, 0.5535], ["Si", 0.3332, 0.9996, 0.5525], ["Si", 0.1663, 0.1665, 0.5525], ["Si", 0.3338, 0.5, 0.5532], ["Si", 0.5008, 0.8332, 0.5534], ["Si", 0.5, 0.3335, 0.5522], ["Si", 0.6657, 0.6661, 0.5533], ["Si", 0.8324, 0.9999, 0.5529], ["Si", 0.6672, 0.167, 0.5527], ["Si", 0.8344, 0.5005, 0.5533], ["Si", 0.0003, 0.8328, 0.5526], ["Si", 0.0001, 0.3336, 0.5528], ["C", 0.1667, 0.5, 0.5389], ["C", 0.3333, 0.8333, 0.5389], ["C", 0.1667, 1.0, 0.5389], ["C", 0.3333, 0.3333, 0.5389], ["C", 0.5, 0.6667, 0.5389], ["C", 0.5, 0.1667, 0.5389], ["C", 0.6667, 0.5, 0.5389], ["C", 0.8333, 0.8333, 0.5389], ["C", 0.6667, 1.0, 0.5389], ["C", 0.8333, 0.3333, 0.5389], ["C", 0.0, 0.6667, 0.5389], ["C", 0.0, 0.1667, 0.5389], ["Si", 0.1667, 0.5, 0.4968], ["Si", 0.3333, 0.8333, 0.4968], ["Si", 0.1667, 1.0, 0.4968], ["Si", 0.3333, 0.3333, 0.4968], ["Si", 0.5, 0.6667, 0.4968], ["Si", 0.5, 0.1667, 0.4968], ["Si", 0.6667, 0.5, 0.4968], ["Si", 0.8333, 0.8333, 0.4968], ["Si", 0.6667, 1.0, 0.4968], ["Si", 0.8333, 0.3333, 0.4968], ["Si", 0.0, 0.6667, 0.4968], ["Si", 0.0, 0.1667, 0.4968], ["C", 0.1667, 0.6667, 0.4828], ["C", 0.3333, 0.0, 0.4828], ["C", 0.1667, 0.1667, 0.4828], ["C", 0.3333, 0.5, 0.4828], ["C", 0.5, 0.8333, 0.4828], ["C", 0.5, 0.3333, 0.4828], ["C", 0.6667, 0.6667, 0.4828], ["C", 0.8333, 0.0, 0.4828], ["C", 0.6667, 0.1667, 0.4828], ["C", 0.8333, 0.5, 0.4828], ["C", 0.0, 0.8333, 0.4828], ["C", 0.0, 0.3333, 0.4828], ["Si", 0.1667, 0.6667, 0.4409], ["Si", 0.3333, 0.0, 0.4409], ["Si", 0.1667, 0.1667, 0.4409], ["Si", 0.3333, 0.5, 0.4409], ["Si", 0.5, 0.8333, 0.4409], ["Si", 0.5, 0.3333, 0.4409], ["Si", 0.6667, 0.6667, 0.4409], ["Si", 0.8333, 0.0, 0.4409], ["Si", 0.6667, 0.1667, 0.4409], ["Si", 0.8333, 0.5, 0.4409], ["Si", 0.0, 0.8333, 0.4409], ["Si", 0.0, 0.3333, 0.4409], ["C", 1.0, 0.5, 0.427], ["C", 0.1667, 0.8333, 0.427], ["C", 0.0, 0.0, 0.427], ["C", 0.1667, 0.3333, 0.427], ["C", 0.3333, 0.6667, 0.427], ["C", 0.3333, 0.1667, 0.427], ["C", 0.5, 0.5, 0.427], ["C", 0.6667, 0.8333, 0.427], ["C", 0.5, 1.0, 0.427], ["C", 0.6667, 0.3333, 0.427], ["C", 0.8333, 0.6667, 0.427], ["C", 0.8333, 0.1667, 0.427], ["Si", 1.0, 0.5, 0.385], ["Si", 0.1667, 0.8333, 0.385], ["Si", 0.0, 0.0, 0.385], ["Si", 0.1667, 0.3333, 0.385], ["Si", 0.3333, 0.6667, 0.385], ["Si", 0.3333, 0.1667, 0.385], ["Si", 0.5, 0.5, 0.385], ["Si", 0.6667, 0.8333, 0.385], ["Si", 0.5, 1.0, 0.385], ["Si", 0.6667, 0.3333, 0.385], ["Si", 0.8333, 0.6667, 0.385], ["Si", 0.8333, 0.1667, 0.385], ["C", 0.1667, 0.6667, 0.371], ["C", 0.3333, 0.0, 0.371], ["C", 0.1667, 0.1667, 0.371], ["C", 0.3333, 0.5, 0.371], ["C", 0.5, 0.8333, 0.371], ["C", 0.5, 0.3333, 0.371], ["C", 0.6667, 0.6667, 0.371], ["C", 0.8333, 0.0, 0.371], ["C", 0.6667, 0.1667, 0.371], ["C", 0.8333, 0.5, 0.371], ["C", 0.0, 0.8333, 0.371], ["C", 0.0, 0.3333, 0.371], ["H", 0.1667, 0.6667, 0.3472], ["H", 0.3333, 0.0, 0.3472], ["H", 0.1667, 0.1667, 0.3472], ["H", 0.3333, 0.5, 0.3472], ["H", 0.5, 0.8333, 0.3472], ["H", 0.5, 0.3333, 0.3472], ["H", 0.6667, 0.6667, 0.3472], ["H", 0.8333, 0.0, 0.3472], ["H", 0.6667, 0.1667, 0.3472], ["H", 0.8333, 0.5, 0.3472], ["H", 0.0, 0.8333, 0.3472], ["H", 0.0, 0.3333, 0.3472], ["Si", 0.0001, 0.5005, 0.0021], ["Si", 0.1631, 0.8331, 0.9981], ["Si", 0.0002, 0.0043, 0.9978], ["Si", 0.165, 0.3344, 0.0001], ["Si", 0.3308, 0.6633, 0.9999], ["Si", 0.3381, 0.1669, 0.9982], ["Si", 0.5028, 0.4994, 0.0016], ["Si", 0.6665, 0.8345, 0.9986], ["Si", 0.4933, 0.9923, 0.9991], ["Si", 0.6673, 0.337, 0.0009], ["Si", 0.8311, 0.6656, 0.0011], ["Si", 0.83, 0.1744, 0.0002], ["C", 0.1669, 0.6687, 0.0137], ["C", 0.3303, 0.9981, 0.013], ["C", 0.1687, 0.1678, 0.0121], ["C", 0.3335, 0.499, 0.0139], ["C", 0.4985, 0.83, 0.0133], ["C", 0.5, 0.3322, 0.0145], ["C", 0.6671, 0.6696, 0.0146], ["C", 0.8331, 0.0046, 0.012], ["C", 0.6604, 0.1651, 0.0135], ["C", 0.8339, 0.5009, 0.015], ["C", 0.9983, 0.836, 0.0127], ["C", 0.9995, 0.3335, 0.0151], ["Si", 0.1671, 0.6676, 0.0557], ["Si", 0.3326, 0.9996, 0.0552], ["Si", 0.1672, 0.1666, 0.0551], ["Si", 0.3334, 0.4998, 0.0559], ["Si", 0.4996, 0.8323, 0.0555], ["Si", 0.4998, 0.3324, 0.0561], ["Si", 0.6667, 0.6677, 0.056], ["Si", 0.8334, 0.0008, 0.0551], ["Si", 0.6649, 0.1661, 0.0557], ["Si", 0.8333, 0.5, 0.0565], ["Si", 0.9999, 0.8343, 0.0553], ["Si", 0.9998, 0.3328, 0.0564], ["C", 0.1667, 0.5, 0.0698], ["C", 0.3333, 0.8333, 0.0698], ["C", 0.1667, 1.0, 0.0698], ["C", 0.3333, 0.3333, 0.0698], ["C", 0.5, 0.6667, 0.0698], ["C", 0.5, 0.1667, 0.0698], ["C", 0.6667, 0.5, 0.0698], ["C", 0.8333, 0.8333, 0.0698], ["C", 0.6667, 1.0, 0.0698], ["C", 0.8333, 0.3333, 0.0698], ["C", 0.0, 0.6667, 0.0698], ["C", 0.0, 0.1667, 0.0698], ["Si", 0.1667, 0.5, 0.1118], ["Si", 0.3333, 0.8333, 0.1118], ["Si", 0.1667, 1.0, 0.1118], ["Si", 0.3333, 0.3333, 0.1118], ["Si", 0.5, 0.6667, 0.1118], ["Si", 0.5, 0.1667, 0.1118], ["Si", 0.6667, 0.5, 0.1118], ["Si", 0.8333, 0.8333, 0.1118], ["Si", 0.6667, 1.0, 0.1118], ["Si", 0.8333, 0.3333, 0.1118], ["Si", 0.0, 0.6667, 0.1118], ["Si", 0.0, 0.1667, 0.1118], ["C", 0.1667, 0.6667, 0.1259], ["C", 0.3333, 0.0, 0.1259], ["C", 0.1667, 0.1667, 0.1259], ["C", 0.3333, 0.5, 0.1259], ["C", 0.5, 0.8333, 0.1259], ["C", 0.5, 0.3333, 0.1259], ["C", 0.6667, 0.6667, 0.1259], ["C", 0.8333, 0.0, 0.1259], ["C", 0.6667, 0.1667, 0.1259], ["C", 0.8333, 0.5, 0.1259], ["C", 0.0, 0.8333, 0.1259], ["C", 0.0, 0.3333, 0.1259], ["Si", 0.1667, 0.6667, 0.1678], ["Si", 0.3333, 0.0, 0.1678], ["Si", 0.1667, 0.1667, 0.1678], ["Si", 0.3333, 0.5, 0.1678], ["Si", 0.5, 0.8333, 0.1678], ["Si", 0.5, 0.3333, 0.1678], ["Si", 0.6667, 0.6667, 0.1678], ["Si", 0.8333, 0.0, 0.1678], ["Si", 0.6667, 0.1667, 0.1678], ["Si", 0.8333, 0.5, 0.1678], ["Si", 0.0, 0.8333, 0.1678], ["Si", 0.0, 0.3333, 0.1678], ["C", 1.0, 0.5, 0.1816], ["C", 0.1667, 0.8333, 0.1816], ["C", 0.0, 0.0, 0.1816], ["C", 0.1667, 0.3333, 0.1816], ["C", 0.3333, 0.6667, 0.1816], ["C", 0.3333, 0.1667, 0.1816], ["C", 0.5, 0.5, 0.1816], ["C", 0.6667, 0.8333, 0.1816], ["C", 0.5, 1.0, 0.1816], ["C", 0.6667, 0.3333, 0.1816], ["C", 0.8333, 0.6667, 0.1816], ["C", 0.8333, 0.1667, 0.1816], ["Si", 1.0, 0.5, 0.2237], ["Si", 0.1667, 0.8333, 0.2237], ["Si", 0.0, 0.0, 0.2237], ["Si", 0.1667, 0.3333, 0.2237], ["Si", 0.3333, 0.6667, 0.2237], ["Si", 0.3333, 0.1667, 0.2237], ["Si", 0.5, 0.5, 0.2237], ["Si", 0.6667, 0.8333, 0.2237], ["Si", 0.5, 1.0, 0.2237], ["Si", 0.6667, 0.3333, 0.2237], ["Si", 0.8333, 0.6667, 0.2237], ["Si", 0.8333, 0.1667, 0.2237], ["C", 0.1667, 0.6667, 0.2377], ["C", 0.3333, 0.0, 0.2377], ["C", 0.1667, 0.1667, 0.2377], ["C", 0.3333, 0.5, 0.2377], ["C", 0.5, 0.8333, 0.2377], ["C", 0.5, 0.3333, 0.2377], ["C", 0.6667, 0.6667, 0.2377], ["C", 0.8333, 0.0, 0.2377], ["C", 0.6667, 0.1667, 0.2377], ["C", 0.8333, 0.5, 0.2377], ["C", 0.0, 0.8333, 0.2377], ["C", 0.0, 0.3333, 0.2377], ["H", 0.1667, 0.6667, 0.2615], ["H", 0.3333, 0.0, 0.2615], ["H", 0.1667, 0.1667, 0.2615], ["H", 0.3333, 0.5, 0.2615], ["H", 0.5, 0.8333, 0.2615], ["H", 0.5, 0.3333, 0.2615], ["H", 0.6667, 0.6667, 0.2615], ["H", 0.8333, 0.0, 0.2615], ["H", 0.6667, 0.1667, 0.2615], ["H", 0.8333, 0.5, 0.2615], ["H", 0.0, 0.8333, 0.2615], ["H", 0.0, 0.3333, 0.2615], ["O", 0.3528, 0.4256, 0.9099], ["O", 0.5032, 0.0119, 0.6442], ["O", 0.4377, 0.765, 0.7566], ["Y", 0.8349, 0.9832, 0.8028], ["Be", 0.1457, 0.4841, 0.9516], ["Y", 0.5489, 0.15, 0.9324], ["O", 0.3413, 0.0185, 0.6999], ["O", 0.9879, 0.4586, 0.8685], ["Y", 0.0109, 0.2531, 0.7367], ["O", 0.3617, 0.1341, 0.8037], ["O", 0.204, 0.8339, 0.8443], ["O", 0.5387, 0.59, 0.837], ["Be", 0.6014, 0.8029, 0.6779], ["Be", 0.6735, 0.1675, 0.7831], ["O", 0.5369, 0.0956, 0.843], ["O", 0.3124, 0.64, 0.963], ["O", 0.5423, 0.6588, 0.6955], ["Y", 0.1602, 0.6585, 0.7497], ["Y", 0.9774, 0.0258, 0.8702], ["O", 0.3538, 0.1721, 0.9616], ["O", 0.7162, 0.7655, 0.7768], ["Y", 0.699, 0.5842, 0.8097], ["O", 0.7731, 0.9944, 0.8462], ["O", 0.8336, 0.8834, 0.9042], ["Be", 0.0043, 0.3233, 0.6571], ["O", 0.0309, 0.3561, 0.6914], ["O", 0.0002, 0.4854, 0.9657], ["Be", 0.9908, 0.5051, 0.9056], ["Be", 0.4179, 0.1759, 0.7129], ["Be", 0.4839, 0.3063, 0.6563], ["O", 0.351, 0.6696, 0.6465], ["O", 0.9875, 0.9845, 0.6431], ["O", 0.8693, 0.4952, 0.6967], ["Y", 0.822, 0.0435, 0.9321], ["O", 0.1584, 0.3457, 0.9634], ["O", 0.8213, 0.2022, 0.9639], ["Y", 0.6681, 0.1754, 0.6754], ["Y", 0.3428, 0.8391, 0.6757], ["Be", 0.4639, 0.2553, 0.7759], ["O", 0.8471, 0.1902, 0.6455], ["O", 0.686, 0.3579, 0.9637], ["O", 0.0021, 0.0139, 0.9606], ["Y", 0.2685, 0.7723, 0.9265], ["Y", 0.6356, 0.9811, 0.7394], ["Be", 0.846, 0.3659, 0.9509], ["O", 0.5339, 0.257, 0.8918], ["O", 0.1503, 0.8258, 0.9617], ["O", 0.3387, 0.1766, 0.6433], ["O", 0.2565, 0.4825, 0.8325], ["Y", 0.7467, 0.2878, 0.8723], ["O", 0.4918, 0.4646, 0.6467], ["O", 0.2541, 0.7935, 0.7907], ["O", 0.7058, 0.1957, 0.723], ["Y", 0.8012, 0.4234, 0.7434], ["Y", 0.9756, 0.6521, 0.8576], ["O", 0.1631, 0.2228, 0.7658], ["O", 0.911, 0.7684, 0.8244], ["Y", 0.2604, 0.2905, 0.8138], ["O", 0.6335, 0.292, 0.7808], ["O", 0.8999, 0.8509, 0.6922], ["O", 0.4261, 0.7722, 0.8247], ["O", 0.8028, 0.1436, 0.7775], ["Y", 0.2909, 0.4903, 0.6813], ["Y", 0.9595, 0.8092, 0.9308], ["O", 0.9517, 0.6492, 0.764], ["Be", 0.4097, 0.6162, 0.8307], ["Y", 0.5141, 0.6071, 0.7448], ["Y", 0.6947, 0.5406, 0.6824], ["Be", 0.284, 0.7807, 0.824], ["O", 0.6627, 0.5682, 0.917], ["O", 0.6933, 0.8342, 0.6478], ["O", 0.1529, 0.329, 0.6449], ["O", 0.0144, 0.4392, 0.7534], ["O", 0.305, 0.2647, 0.8597], ["Y", 0.875, 0.7779, 0.7425], ["Y", 0.5549, 0.916, 0.8688], ["O", 0.7372, 0.4802, 0.8497], ["Y", 0.2106, 0.2091, 0.9311], ["O", 0.1837, 0.6363, 0.6997], ["O", 0.8186, 0.6498, 0.9649], ["O", 0.6457, 0.3331, 0.644], ["Be", 0.0163, 0.5054, 0.6859], ["O", 0.0113, 0.4804, 0.6467], ["O", 0.5151, 0.2988, 0.6907], ["O", 0.6874, 0.0885, 0.9021], ["O", 0.0574, 0.0706, 0.8213], ["O", 0.8468, 0.9986, 0.7317], ["O", 0.6687, 0.838, 0.9619], ["O", 0.8372, 0.3799, 0.9169], ["O", 0.0931, 0.9454, 0.7559], ["Be", 0.9434, 0.9976, 0.7075], ["O", 0.3644, 0.2006, 0.7433], ["O", 0.833, 0.6868, 0.6451], ["O", 0.028, 0.6799, 0.9042], ["O", 0.1406, 0.0091, 0.9], ["O", 0.4312, 0.727, 0.8974], ["Be", 0.6732, 0.5187, 0.9497], ["O", 0.0299, 0.2031, 0.9006], ["Y", 0.1846, 0.4241, 0.8799], ["Be", 0.1752, 0.1025, 0.7443], ["Be", 0.8548, 0.8405, 0.6575], ["Y", 0.1665, 0.0207, 0.673], ["O", 0.5288, 0.0151, 0.786], ["Be", 0.4247, 0.8396, 0.7865], ["Y", 0.5102, 0.6439, 0.9323], ["O", 0.6916, 0.5598, 0.7317], ["O", 0.1778, 0.8484, 0.6457], ["Y", 0.3356, 0.0733, 0.8689], ["O", 0.3083, 0.4316, 0.7281], ["O", 0.3957, 0.9664, 0.9016], ["O", 0.4803, 0.9728, 0.9631], ["Be", 0.4805, 0.0918, 0.8113], ["Be", 0.3202, 0.3266, 0.7515], ["O", 0.4482, 0.4089, 0.7785], ["Y", 0.5325, 0.45, 0.878], ["Y", 0.1273, 0.9111, 0.8012], ["O", 0.139, 0.5217, 0.9183], ["O", 0.5761, 0.9224, 0.6922], ["O", 0.106, 0.1151, 0.7103], ["O", 0.5243, 0.4983, 0.9658]]}, "definitions": "The barrier for holes is the channel's valence edge less the insulator's, and that for electrons is the insulator's conduction edge less the channel's. By our own rule, the glass's valence edge passes over one filled level for every 20 anions, which in oxides usually puts it 0.2 to 0.7 eV under the highest, and with nitrogen can put it further. Its conduction edge passes over up to as many empty levels that are spread over fewer than ten atoms.", "run_times": ["r²SCAN and HSE06 on the channel's crystal (8 atoms): 8 s on 16 vCPUs (Intel Xeon).", "melt, quench and vibrations of the glass with PET-MAD, 6 runs (115 atoms): 3,031 to 3,134 s each on 4 vCPUs (AMD EPYC).", "r²SCAN relaxation of the glass in the DFT code, 6 runs (115 atoms): 94 to 575 s each on 16 vCPUs (AMD EPYC, Intel Xeon).", "levels of the glass in the DFT code, once with HSE06 and twice with dielectric-dependent PBE0, 6 runs (115 atoms): 187 to 398 s each on 16 vCPUs (AMD EPYC, Intel Xeon).", "melt and quench of the insulator on the channel with PET-MAD, 10 runs (288 atoms): 1,292 to 1,453 s each on 16 vCPUs (AMD EPYC).", "r²SCAN relaxation of the stack in the DFT code, 10 runs (384 atoms): 133 to 909 s each on 16 vCPUs (AMD EPYC, Intel Xeon)."]}